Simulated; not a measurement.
{"formula": "MgSe", "space_group": "Fm-3m", "property": "point defect", "of": {"defect": "Sc on Mg's site"}, "method": {"name": "r²SCAN supercell at one k-point, searched from several starting structures in PBEsol, corrected for its size, and set against HSE06's band edges", "program": "VASP 6.6.1, with our DFT code for the band edges and the permittivity, and pydefect 0.10.1 for the correction", "known_error": "Twenty donors' levels were 0.15 eV from measured ones on average, but the seven deeper than 0.1 eV were 0.4 off and the worst 1.4; formation energies were 0.5 eV off for Schottky and Frenkel pairs, nearly all in halides, and a like calculation of neutral oxygen vacancies was 0.8 eV off."}, "notes": ["Charges from +1 to −1 were calculated, in a supercell of 54 atoms whose images lie 11.6 Å apart. There, at one mean-value k-point, away from Γ, VASP relaxed seven defect structures with PBEsol, and then, with r²SCAN, the best at each charge that the defect held. A relaxation stops, often at its first step in the second functional, once it is predicted to gain under 4 meV more in the first or 8 meV in the second, and that gain is counted. One that runs out of steps may have up to 50 meV left. The size correction (after Kumagai and Oba) uses a static permittivity of 17.2.", "Aligned by the mean electrostatic potential, HSE06's valence-band top lies 0.32 eV below r²SCAN's, and its conduction-band bottom 0.11 eV below r²SCAN's, whose gap is 2.44 eV with the supercell's settings. Unless it is said below, a deep level stays put while those edges move, so its depth changes by that edge's shift.", "The remaining notes are on the crystal's structure and ground state.", "A real form can lie above another if it is made at high pressure or temperature. DFT can also misrank two forms, as r²SCAN puts rutile above anatase, and hcp Co above bcc.", "The gap in r²SCAN is typically 20 to 30% too narrow, by our tests."], "caution": "Some of these results are doubtful; see the notes after them.", "values": {"host_band_gap_eV": 2.66, "stable_charges": [1, 0], "further_charges_may_be_stable": true, "transition_levels": [{"charges": "+1/0", "above_valence_band_eV": 2.15, "below_conduction_band_eV": 0.51, "kind": "electron localised at the defect"}], "formation_energy_with_fermi_level_at_valence_band_top_eV": {"+1": -2.08, "0": 0.07}, "formation_energy_with_fermi_level_in_mid_gap_eV": -0.75, "growth_for_these_energies": {"favours_the_defect": "most", "chemical_potentials_from_elements_at_0_K_eV": {"Sc": -0.76, "Mg": 0.0}, "in_equilibrium_with": ["elemental Mg", "solid Sc₅Se₆ from Alexandria"]}, "unpaired_electrons": {"+1": 0, "0": 1}, "capture_of_a_carrier": {"charge_before": 0, "captures": "hole", "zero_phonon_line_eV": 2.15, "relaxation_energy_eV": 0.4, "mean_phonon_energy_meV": 32, "huang_rhys_factor": 12.7, "classical_barrier_to_nonradiative_capture_eV": 1.88, "emission_peak_if_radiative_eV": 1.74, "emission_width_at_300_K_eV": 0.36}}, "structure": {"cell": {"a": 5.473}, "sites": [["Mg", "4a", 0, 0, 0], ["Se", "4b", 0.5, 0.5, 0.5]], "relaxed_in": "r²SCAN", "starting_structure": "a measured one from the Crystallography Open Database"}, "ground_state": {"method": "r²SCAN", "program": "our DFT code", "energy_above_hull_meV_per_atom": 11, "magnetic_order": "none"}, "notes_on_the_results": {"notes": ["At the level (+1/0) the electron is localised on a single Sc (one with 6 Se neighbours). Its energy is taken from the orbital that it fills, in the distorted cell with that orbital empty, since r²SCAN would spread it out, and moves with the conduction-band bottom from r²SCAN to HSE06. It isn't known whether the defect can turn negative, since no starting structure put a second electron into the first one's distortion.", "At a charge of +1, it has 6 Se at 2.74 Å, where Mg had 6 Se at 2.74 Å. At a charge of 0 the defect has the localised electron. 92% of its orbital is on one Sc. The Sc's 6 bonds to Se, of 2.74 Å, lengthen by 0.04 Å.", "At a charge of 0 the defect can capture a hole from the valence-band top, which frees 2.15 eV. The atoms then move, by 1.2 amu^½ Å in mass-weighted distance, and give 0.40 eV to phonons, so the emission peaks at 1.74 eV. Of that relaxation, 0.22 eV is the correction for the cell's size, mostly for the ions' polarisation beyond it. The motion and its forces are only those within the cell. By the forces that set off that motion, the phonons' mean energy is 32 meV, and so the Huang–Rhys factor is 13. That makes the band 0.27 eV wide at half its height in the cold, and 0.36 eV at 300 K. The two states' parabolas cross 1.9 eV up, which is the classical barrier to capture without light. Any error in HSE06's gap passes into these energies. Stiff modes rule the phonons' mean energy, so the Huang–Rhys factor is a lower bound. In our tests in GaN, this method's emission peaks were 0.15 to 0.9 eV too low.", "Where Sc has a partly filled d or f shell, its levels are less sure, since r²SCAN misplaces such a shell. At a charge of −1 the extra electrons spread widely from each of the search's usual starting structures that settled in PBEsol, whose conduction band lies too low. So three distorted starting structures were relaxed again at a k-point where that band lies 0.22 eV higher. None gave a settled structure with those electrons localised in the gap. A DX centre isn't ruled out.", "With the Fermi level less than 2.08 eV above the valence-band top its energy is below zero, so it would form until it had pushed the Fermi level back.", "Only the nearest neighbours are listed, so longer bonds may be left out. HSE06 often makes so wide a gap too narrow, by a few tenths of an eV or, in the widest, by over 2 eV, so levels may lie further from one edge or both than is given, and one just inside the true gap may be missed. The edges' error also passes into the formation energies of charged states, and of those with a shallow or localised carrier.", "The remaining notes are on the crystal's structure and ground state.", "The crystal lies 11 meV per atom above another structure of this formula, one from the Materials Project in space group P6_3mc."]}, "run_times": {"this_property": ["Our DFT code, r²SCAN single point (2 atoms, 6×6×6 k-mesh): 4 s on 4 vCPUs (AMD EPYC).", "Our DFT code, HSE06 single point with band energies (2 atoms, 6×6×6 k-mesh, bands at 1 k-point): 6 s on 16 vCPUs (AMD EPYC).", "Our DFT code, r²SCAN single point with band energies (2 atoms, 432 k-points, bands at 4 k-points): 6 s on 4 vCPUs (AMD EPYC).", "Our DFT code, r²SCAN DFPT Γ-point phonons, permittivity and Born charges with their ground state (2 atoms, 6×6×6 k-mesh, further k-points of its own for the field's response): 9 s on 4 vCPUs (Intel Xeon).", "pydefect, finite-size charge corrections, 12 runs: 2 to 4 s each on 4 vCPUs, summing to 35 s.", "Its runs, timed or not, include those on the perfect crystal, and any on an element, but not those behind its hull of competing phases."]}}